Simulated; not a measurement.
{"formula": "Ag7NbS6", "space_group": "Pc", "property": "surface energy and band edges", "of": {"face": "(0 0 1)", "terminations": ["AgS, with Ag at 0.58 Å and Ag at 0.70 Å beneath it as cut", "2 S, with Ag at 0.67 Å beneath it as cut"]}, "method": {"name": "r²SCAN on a slab", "program": "dft"}, "notes": ["The slab's two sides differ, so its energy and stress are their means, and any pair of numbers is in the order of the terminations.", "The slab is bare and stoichiometric. A learned potential (PET-OMat) chose its cut.", "The remaining notes are on the crystal's structure and ground state.", "r²SCAN puts Cu's and Ag's filled d levels too high, so such a compound's gap is typically 0.6 to 1.1 eV too narrow, and can close."], "caution": "Some of these results are doubtful; see the notes after them.", "structure": {"cell": {"a": 7.598, "b": 7.315, "c": 13.208, "beta": 125.82}, "sites": [["Ag", "2a", 0, 0.0079, 0], ["Ag", "2a", 0.1468, 0.417, 0.7854], ["Ag", "2a", 0.3162, 0.4511, 0.6336], ["Ag", "2a", 0.4024, 0.16, 0.2181], ["Ag", "2a", 0.416, 0.0613, 0.9904], ["Ag", "2a", 0.6742, 0.1464, 0.7293], ["Ag", "2a", 0.7911, 0.3722, 0.9389], ["Nb", "2a", 0.6815, 0.2569, 0.5015], ["S", "2a", 0.1736, 0.2915, -0.0099], ["S", "2a", 0.3077, 0.2479, 0.3751], ["S", "2a", 0.4223, 0.2085, 0.782], ["S", "2a", 0.808, 0.2722, 0.3776], ["S", "2a", 0.765, 0.4846, 0.118], ["S", "2a", 0.8312, 0.0017, 0.6318]], "relaxed_in": "r²SCAN", "starting_structure": "a calculated one from the Materials Project", "slab": {"atoms": 56, "thickness_A": 21.4, "surface_cell": {"a": 7.32, "b": 7.6, "gamma": 90.0}}}, "values": {"mean_surface_energy_J_per_m2": null, "ionisation_energy_eV": null, "electron_affinity_eV": null}, "ground_state": {"method": "r²SCAN", "program": "dft", "energy_above_hull_meV_per_atom": 29, "magnetic_order": "none"}, "notes_on_the_results": {"notes": ["As cut, the slab seems to have an electric field inside, from a polar cut or from charge that passes between its sides, and it wasn't relaxed. Another termination of this face needn't have one. Such a field tilts a slab's levels, and makes its energy depend on its thickness. So its figures are unreliable, and none is given as a value.", "The cut breaks 10.8 Ag–S (2.60 to 2.98 Å) bonds per nm², besides 3.6 Ag–Ag (2.88 to 3.09 Å) and 1.8 Ag–Nb (3.12 Å) contacts, for the two new faces together.", "The remaining notes are on the crystal's structure and ground state.", "The crystal's relaxation moved far from the starting structure."], "on_the_method": {"known_error": "None applies, since it gives no value."}}, "run_times": {"this_property": ["The learned potential PET-OMat, first guess at the structure, which DFT may not use (28 atoms): 11 s on 4 vCPUs (AMD EPYC).", "The learned potential PET-OMat, screening and relaxations of candidate slabs, 5 runs (at most 128 atoms): from 3.4 min (1 face) to 19 min (14 faces) on 16 vCPUs, summing to 38 min.", "r²SCAN relaxation in a fixed cell (56 atoms, 6 k-points, cell with vacuum, 6 steps): 61 s on 16 vCPUs (AMD EPYC).", "r²SCAN single point, 15 runs: from 20 s (56 atoms, 6 k-points, cell with vacuum) to 7.1 min (84 atoms, 48 k-points, cell with vacuum) on 16 vCPUs (AMD EPYC), summing to 35 min.", "r²SCAN single point, 5 runs (28 atoms): from 32 s to 44 s (both of those: 24 k-points) on 4 vCPUs (AMD EPYC), summing to 3.3 min.", "r²SCAN single point with band energies, 2 runs (28 atoms, bands at 1 k-point): 27 s (18 k-points) and 31 s (24 k-points) on 4 vCPUs (AMD EPYC).", "HSE06 single point with band energies (28 atoms, 24 k-points, bands at 1 k-point): 66 s on 32 vCPUs (AMD EPYC).", "Together these used 21 vCPU-hours.", "These runs were for 7 cuts of its faces together."]}}